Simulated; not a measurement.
{"step": "RuO3* → RuO2* + O*", "face": "RuAl(100)", "about": "Part of a network of reactions for the thermal atomic layer deposition of RuAl on itself. The slab was cut from the crystal at rev-vdW-DF2's lattice (a = 2.993 Å), and is 8.8 Å thick, with its lowest 57% of atoms held and Al outermost. In rev-vdW-DF2 it had the lowest surface energy of 8 endings of 5 low-index faces that aren't polar, each in its smallest cell, at chemical potentials midway between those of the film's equilibria with its two neighbouring solids. In rev-vdW-DF2's tests of this slab with Cl, CO and an adatom, a finer k-mesh than the energies' moved an energy of adsorption by up to 0.02 eV (0.9%), a wider cell (where the site was the same) by 0.02 eV (0.9%), and more held layers by 0.02 eV (1.2%), where the percentages are of those energies' mean size.", "method": "Plane-wave PAW DFT in our DFT code. rev-vdW-DF2 made the structures and vibrations, from starts that learned potentials proposed, and r²SCAN+rVV10, optB88-vdW and RPBE are single points on those structures. optB88-vdW is close kin to rev-vdW-DF2, so their agreement shows little, and RPBE has no dispersion, so it binds large fragments too weakly. A star marks what is adsorbed. Each fragment is alone in its cell on a clean face, where a film that grows is crowded and rough. Energies are electronic, with no zero-point energy unless they say so. The slab is Al48Ru36, with its lowest 48 atoms held, in a cell of 1.07 nm² by 25 Å, with a dipole correction. Its k-mesh is 2×2 shifted for structures and 3×3 for energies, which are extrapolated from a Gaussian smearing of 0.2 eV. Each energy had a search for lower electronic states. rev-vdW-DF2's also tested for a magnet, and the other methods have spin only where it found one. Wavenumbers are with the slab held still, so by the reduced mass the stretch of a bond to one of its atoms is too low, by up to about half where that atom is much the lighter. Reactants and products are each at their lowest found, and apart, from runs that aren't among those timed here. Free molecules and solids were relaxed in rev-vdW-DF2 too, in cells and meshes of their own, and each method has one cutoff for them and the slab. Atoms count as bonded within 1.22 times the sum of their covalent radii plus 0.1 Å, and hollows of different stacking aren't told apart.", "search": "The learned potential PET-MAD began 18 scans and 40 guesses with the bonds half made, and refined the lowest, which it also tried at 24 other places. Another learned potential climbed from 32 copies of the lowest tops. DFT tried 2 of the lowest paths, and a lower one may exist. Moves between sites and conformers are taken to be faster than the step. One calculator jumped between all these structures, which is the likely cause of any warning on its trajectory's energy.", "known_errors": ["Against 15 barriers of small molecules on Ru, Rh, Ir and NiAl, derived from measurements (three are those of functionals that match molecular beams, one of them RPBE), the mean absolute error was 0.41 eV (46% of the mean size) in rev-vdW-DF2, 0.50 (55%) in r²SCAN+rVV10, 0.35 (39%) in optB88-vdW and 0.16 (18%) in RPBE. On average rev-vdW-DF2 put the 7 from the gas 0.56 eV (77%) too low, the 5 splittings on the surface 0.29 eV (31%) too low and the 3 recombinations 0.28 eV (22%) too high. In rev-vdW-DF2, 29 differences between them of over 0.2 eV (0.87 on average) were 58% off, and 86% had the right sign. So rev-vdW-DF2 missed our pass mark (0.2 eV and 25%, with differences under 50% off and 85% right in sign). RPBE met it. Trends between faces are barely tested. No measured case had a halogen, a precursor or a large ligand, or was on Mo or a silicide.", "In all 26 whole reactions that were checked against tabulated enthalpies (of metal halides, carbonyls and RuO₄), all four methods put the way from the gaseous precursor to the film too far uphill, by a mean 1.6 to 1.9 eV a molecule (47% to 57% of the mean size). Their spread doesn't show this error, and how it's shared among the steps is unknown.", "A random 162 steps were searched again on PET-MAD alone, about three times as hard and from another seed. In rev-vdW-DF2 its top was over 0.1 eV lower (about 14% of a typical barrier) in 24, and that much higher in 11. Only 10 of the lower ones were converged saddles that lead to the products, and those were at most 0.5 eV lower.", "As a test of the program alone, VASP made r²SCAN+rVV10 single points on the same structures for 1099 steps of smaller fragments without spin. Its barriers differed from our DFT code's by a mean 0.004 eV (0.6% of their mean size), and by at most 0.03."], "outcome": "The top is a saddle that was converged on DFT's forces, with a negative curvature along its mode. DFT relaxations from its two sides gave the structures before and after it. Those could stop at 0.05 eV/Å, so either may be a shelf and no true minimum.", "top_above_the_reactants_eV": {"rev-vdW-DF2": 0.32, "r²SCAN+rVV10": 0.31, "optB88-vdW": 0.31, "RPBE": 0.32, "range": "0.01 eV, 3% of their mean size (0.01 eV without RPBE)"}, "top_above_the_free_molecule_eV": {"rev-vdW-DF2": -6.26, "r²SCAN+rVV10": -6.59, "optB88-vdW": -6.48, "RPBE": -5.01, "range": "1.58 eV, 26% of their mean size (0.33 eV without RPBE)", "signs": "agree"}, "reaction_energy_eV": {"rev-vdW-DF2": -0.87, "r²SCAN+rVV10": -1.06, "optB88-vdW": -0.94, "RPBE": -1.14, "range": "0.27 eV, 27% of their mean size (0.19 eV without RPBE)", "signs": "agree"}, "rates": {"about": "By transition-state theory, at kT/h over the highest in free energy of the top and the two sides, with no tunnelling, diffusion or count of equivalent paths. Where two fragments meet, a constant is per site, and is to be multiplied by both coverages. The adsorbate's atoms vibrate harmonically on a rigid slab, with imaginary modes and those under 50 cm⁻¹ raised to that, which understates the entropy of what is loosely bound.", "°C": [200, 300, 400], "forward": {"rev-vdW-DF2_zero_point_change_to_the_top_eV": -0.03, "rev-vdW-DF2_prefactor_over_the_top_at_300_°C_per_s": "9.7e+12", "log10_rate_constant_per_s": {"rev-vdW-DF2": [9.9, 10.4, 10.9], "r²SCAN+rVV10": [9.9, 10.5, 10.9], "optB88-vdW": [10.0, 10.6, 11.0], "RPBE": [9.9, 10.5, 10.9], "range": [0.1, 0.2, 0.1], "range_without_RPBE": [0.1, 0.2, 0.1]}}, "backward": {"rev-vdW-DF2_zero_point_change_to_the_top_eV": -0.02, "rev-vdW-DF2_prefactor_over_the_top_at_300_°C_per_s": "1.6e+12", "log10_rate_constant_per_s": {"rev-vdW-DF2": [-0.3, 1.9, 3.4], "r²SCAN+rVV10": [-2.3, 0.3, 2.1], "optB88-vdW": [-0.9, 1.4, 3.0], "RPBE": [-3.2, -0.5, 1.4], "range": [2.9, 2.4, 2.0], "range_without_RPBE": [2.0, 1.6, 1.3]}}, "from_the_gas": {"about": "Of an ideal gas that is trapped at every collision, and then either leaves or takes this step, on 15 sites a nm².", "collisions_per_site_and_s_at_10_Pa": [6600.0, 6000.0, 5500.0], "log10_chance_per_collision": {"rev-vdW-DF2": [0.0, 0.0, 0.0], "r²SCAN+rVV10": [0.0, 0.0, 0.0], "optB88-vdW": [0.0, 0.0, 0.0], "RPBE": [0.0, 0.0, 0.0], "range": [0.0, 0.0, 0.0], "range_without_RPBE": [0.0, 0.0, 0.0]}}}, "in_rev-vdW-DF2": {"apart": {"RuO3*": "Ru to 4 Al and 1 Ru; O to 2 Al (×2); O to 1 Al", "RuO2*": "Ru to 4 Al and 1 Ru; O to 1 Al (×2)", "O*": "O to 2 Al"}, "along_the_path": {"before": {"eV_against_the_top_on_the_structures_mesh": -0.29, "parting_Ru1–O3_Å": 2.06, "bonded": "Ru to 4 Al and 1 Ru; O to 2 Al (×2); O to 1 Al"}, "top": {"eV_against_the_top_on_the_structures_mesh": 0.0, "parting_Ru1–O3_Å": 2.69, "bonded": "Ru to 4 Al and 1 Ru; O to 2 Al; O to 3 Al; O to 1 Al"}, "after": {"eV_against_the_top_on_the_structures_mesh": -0.34, "parting_Ru1–O3_Å": 3.34, "bonded": "Ru to 4 Al and 1 Ru; O to 2 Al (×2); O to 1 Al"}}, "at_the_top": {"bonds_to_the_slab_Å": {"Ru1–Al(s)": [2.43, 2.51, 2.71, 2.77], "Ru1–Ru(s)": [2.92], "O2–Al(s)": [1.9, 1.92], "O3–Al(s)": [1.85, 2.04, 2.34], "O4–Al(s)": [1.82]}, "own_bonds_Å": {"Ru1–O2": 1.99, "Ru1–O4": 1.84}, "bader_charge_e": -4.06, "bader_charges_e": {"Ru1": 0.0, "O2": -1.41, "O3": -1.52, "O4": -1.14}, "work_function_eV": {"clean": 3.36, "with_it": 4.28}, "d_band_centre_of_the_bonded_atoms_when_clean_eV": -1.24, "largest_move_of_a_slab_atom_Å": 0.25, "wavenumbers_cm-1": "134i 109 120 164 175 268 366 381 437 455 522 675", "structure_Å": "Ru1 0.00 0.00 1.63; O2 -1.07 -1.67 1.49; O3 1.77 -1.89 0.92; O4 -0.54 1.72 1.99; Ru(s) -0.15 -0.21 -1.28; Al(s) 0.13 -2.37 0.20; Al(s) -0.65 1.95 0.19; Al(s) 1.95 0.00 0.19; Al(s) -2.13 -0.78 0.16; Al(s) 2.65 -3.88 0.06"}}, "notes": ["No barrier was sought between the gas and its adsorbed state."], "run_times": ["a search for a fragment's poses with the learned potential PET-MAD (88 atoms): 302 s on 16 vCPUs (AMD EPYC).", "a search for a step's saddles with the learned potential PET-MAD (88 atoms): 683 s on 16 vCPUs (AMD EPYC).", "rev-vdW-DF2 search for a saddle and its ends in our DFT code, with the learned potential PET-MAD choosing the steps (88 atoms): 642 s on 16 vCPUs (AMD EPYC).", "rev-vdW-DF2 relaxation of a slab in our DFT code (84 atoms): 28 s on 16 vCPUs (AMD EPYC).", "rev-vdW-DF2 single point on a slab in our DFT code, with a search for lower electronic states, 3 runs (84 to 88 atoms): 19 to 436 s each on 16 vCPUs (AMD EPYC).", "r²SCAN+rVV10 single point on a slab in our DFT code, with a search for lower electronic states, 2 runs (84 to 88 atoms): 89 to 151 s each on 16 vCPUs (AMD EPYC).", "optB88-vdW single point on a slab in our DFT code, with a search for lower electronic states, 2 runs (84 to 88 atoms): 42 to 68 s each on 16 vCPUs (AMD EPYC).", "RPBE single point on a slab in our DFT code, with a search for lower electronic states, 2 runs (84 to 88 atoms): 21 to 52 s each on 16 vCPUs (AMD EPYC).", "searches for saddles and their ends with a learned potential, and not DFT (88 atoms): 22 s on one shared H100.", "rev-vdW-DF2 force constants of an adsorbate by finite differences in our DFT code (88 atoms): 387 s on 16 vCPUs (AMD EPYC)."]}